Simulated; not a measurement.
{"formula": "BaCoWO6", "space_group": "C2", "property": "refractive index and optical absorption", "method": {"name": "r²SCAN+U by independent particles, moved to HSE06's gap, without excitons, local fields, phonons or spin–orbit coupling", "program": "dft", "known_error": "We have no test on magnets, and in our tests on 54 other crystals with direct gaps over 1.2 eV, it missed the refractive index measured below the gap by 3% on average."}, "notes": ["In a magnet one shift for all transitions is crude, and those within an ion's own shell, which colour many such crystals, are missing. If p, d or f levels of W form a band edge, spin–orbit coupling mixes them, which can brighten a weak or forbidden transition, though not one that parity forbids.", "The onsets share the error of HSE06's gap. In our tests on 44 magnetic insulators of 3d metals, HSE06 missed the measured gap, mostly an edge of absorption, by 0.7 eV on average, and was usually too wide.", "The remaining notes are on the crystal's structure and ground state.", "The crystal's structure is within 0.1 Å of space group P312.", "In our tests on oxides, the gap in r²SCAN with a U missed measured ones by 0.5 eV on average, and was about as often too wide as too narrow.", "r²SCAN+U can choose the wrong magnetic order, or give one to a crystal that really has none.", "With a U, an order of the d orbitals can distort a crystal far more than it really does."], "caution": "The crystal's structure or ground state is in some doubt; see the notes after the results.", "values": {"refractive_index_at_long_wavelengths": 2.2, "electronic_permittivity": 4.85, "refractive_index_at_589_nm": 2.34, "refractive_index_at_589_nm_by_polarisation": {"at 9° from c": 2.17, "nearly perpendicular to the bc plane": 2.4, "along b": 2.43}, "birefringence_at_long_wavelengths": 0.193, "birefringence_at_589_nm": 0.262, "abbe_number": 11, "onset_of_direct_absorption_at_1_per_μm_eV": 3.19, "onset_above_band_gap_eV": 0.09, "onset_of_direct_absorption_at_10_per_μm_eV": 3.26, "direct_absorption_at_589_nm_per_μm": 0, "efficiency_of_an_ideal_solar_cell_0.5_μm_thick_by_direct_absorption_percent": 2.7}, "structure": {"cell": {"a": 5.112, "b": 8.775, "c": 5.726, "beta": 90.57}, "sites": [["Ba", "2a", 0, 0, 0], ["Co", "2b", 0, 0.6695, 0.5], ["W", "2b", 0, 0.3329, 0.5], ["O", "4c", 0.1028, 0.5031, 0.6887], ["O", "4c", 0.193, 0.8013, 0.6874], ["O", "4c", 0.2008, 0.1967, 0.6892]], "relaxed_in": "r²SCAN+U (U = 2.3 eV on Co and 3 eV on W)", "starting_structure": "a calculated one from the Alexandria database"}, "ground_state": {"method": "r²SCAN+U", "program": "dft", "energy_above_hull_meV_per_atom": 121, "magnetic_order": "antiferromagnetic"}, "notes_on_the_results": {"notes": ["Every transition is moved up by 1.10 eV, which makes the least direct gap 3.19 eV, as in HSE06. The band gap in HSE06 is 3.11 eV, and without phonons nothing is absorbed between the two.", "The transition across r²SCAN+U's least direct gap is weak: its Kane energy 2|p|²/m is 0.13 eV, as a mean over polarisations. The first transition at that point whose mean Kane energy is 1 eV or more lies 2.81 eV higher. But absorption is strong just above that gap, so the transition across the least direct gap doesn't describe the edge.", "The polarisations' onsets lie close together: their spread, from where one reaches 1 per μm to where all do, is 0.04 eV.", "Up to 10 eV, the mean ε₂, smoothed by 0.1 eV, has peaks of 5.1 at 4.2 eV, 3.9 at 5.0 eV, 5.7 at 6.1 eV and 2.7 at 9.2 eV.", "Sunlight (AM1.5G) offers 1.3 mA/cm² above the band gap of 3.11 eV, of which a film 500 nm thick on a mirror, with no reflection at its front, absorbs 1.1 by direct transitions. With only the radiative loss of a perfect absorber with that gap, a film's efficiency would be 2.7%.", "The remaining notes are on the crystal's structure and ground state.", "The crystal's relaxation began in space group P312 with 9 atoms in the primitive cell, and didn't keep that symmetry."]}, "run_times": {"this_property": ["HSE06 single point with band energies (18 atoms, 36 k-points, bands at 4 k-points, spin-polarised): 75 s on 16 vCPUs (AMD EPYC).", "r²SCAN+U single point with independent-particle optics (18 atoms, 180 k-points, 45-point k-mesh for the optics, 162 bands, k·p interpolation between the k-points, spin-polarised): 95 s on 16 vCPUs (AMD EPYC).", "r²SCAN+U single point with independent-particle optics (18 atoms, 180 k-points, 1 k-point for the optics, 57 empty bands, spin-polarised): 75 s on 16 vCPUs (AMD EPYC).", "Together these used 65 vCPU-minutes."]}}